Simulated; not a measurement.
{"formula": "Ce3Ru4Sn13", "space_group": "Pm-3n", "property": "altermagnetism and spin splitting", "method": {"name": "r²SCAN", "program": "dft", "known_error": "Its classing of a given order agreed with a second analysis for all 137 antiferromagnets in our tests, so it is as sure as the calculated order and structure."}, "notes": ["The values leave out spin–orbit coupling.", "The remaining notes are on the crystal's structure and ground state.", "r²SCAN leaves the 4f electron of trivalent Ce at the Fermi level, which can make an insulator a metal. A partly filled 4f shell has several states in r²SCAN, and a calculation can end in one that is up to 0.1 eV per atom above the lowest.", "r²SCAN can give a metal moments that are too large, or that the real one lacks, and can choose the wrong order."], "caution": "Some of these results are doubtful; see the notes after them.", "structure": {"cell": {"a": 9.771}, "sites": [["Ce", "6c", 0.25, 0, 0.5], ["Ru", "8e", 0.25, 0.25, 0.25], ["Sn", "2a", 0, 0, 0], ["Sn", "24k", 0, 0.1546, 0.302]], "relaxed_in": "r²SCAN", "starting_structure": "a calculated one from the Materials Project"}, "values": {"is_altermagnet": false, "largest_spin_moment_within_a_sphere_μB": 0.94, "best_other_order_less_best_altermagnet_meV_per_magnetic_atom": -19}, "ground_state": {"method": "r²SCAN", "program": "dft", "energy_above_hull_meV_per_atom": 0, "magnetic_order": "antiferromagnetic", "kind_of_order_is_decided_in_this_method": false}, "notes_on_the_results": {"notes": ["Those differ slightly, which adds to the error of any difference between the runs, and can by itself fail a check.", "In the calculated order, spins are opposed in all of the Ce–Ce pairs at 4.89 Å and in half at 5.98 Å. The real crystal's pattern can be another.", "It is ferrimagnetic, so it isn't an altermagnet. Of the orders that were searched, the best altermagnet lies 19 meV per Ce higher. That compares the best order of each sort on the structure and k-points of the search's rougher runs, and so leaves out what each gains by relaxing.", "The remaining notes are on the crystal's structure and ground state.", "The magnetic order is undecided, since a search that included doubled cells couldn't be completed, and an order in one may lie lower.", "A distortion to a lower symmetry shifts atoms by up to 0.04 Å, which is averaged out in the structure that is given."]}, "run_times": {"this_property": ["r²SCAN single point, 2 runs (80 atoms, 32 k-points, spin-polarised, light settings): 54 to 56 min each on 16 vCPUs (Intel Xeon).", "r²SCAN relaxation (80 atoms, 54 k-points, spin-polarised, 5 steps): 4.1 h on 16 vCPUs (Intel Xeon).", "r²SCAN single point, 2 runs (80 atoms, 32 k-points, spin-polarised, light settings): 8.1 to 8.3 min each on 16 vCPUs (Intel Xeon).", "r²SCAN relaxation, 2 runs (80 atoms, 24 k-points, spin-polarised, 8 steps): 34 to 36 min each on 16 vCPUs (Intel Xeon).", "r²SCAN relaxation, 2 runs (80 atoms, 54 k-points, spin-polarised, 7 steps): 31 to 33 min each on 32 vCPUs (Intel Xeon).", "Together these used 153 vCPU-hours."]}}